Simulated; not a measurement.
{"title": "Selective deposition: binding and first reactions of RuO₄ [ruthenium tetroxide] on α-cristobalite SiO₂(101) with 4.9 Si–H per nm²", "notation": "A star marks what is bound to the surface. ·H marks a molecule or ligand that has taken up a hydrogen.", "series": [{"series": "Selective deposition: RuO₄ [ruthenium tetroxide] on each surface", "what_changes": "the surface"}, {"series": "Selective deposition: each precursor on α-cristobalite SiO₂(101) with 4.9 Si–H per nm²", "what_changes": "the precursor"}], "method": {"slab": "The slab was cut from the bulk crystal, with two sheets of tetrahedra. Its lowest layers are held at the bulk's places, and their cut bonds are capped with H. Its top was annealed with the learned potential PET-MAD-S 1.6, and r²SCAN+rVV10 then chose among several forms. For this record DFT relaxed all but the 40 held atoms of the slab's 104 (Si₃₂H₁₆O₅₆), in a periodic cell of 12.86 by 12.86 Å at 99° (1.63 nm²) that is 25 Å high.", "dft": "Plane-wave PAW DFT, with a cutoff of 540 eV (around which the plane waves fade out), the Γ point alone, Gaussian smearing of 0.01 eV and a dipole correction. Each gas is one molecule in a box, at the same cutoff. Structures were converged on r²SCAN+rVV10's own forces, to 0.03 eV/Å unless a doubt says otherwise, by our optimiser, in which a learned potential only chooses the next point. Each energy is then a single point with a search for lower electronic states, magnetic ones included. The values in HSE06-D3(BJ), optB88-vdW, rev-vdW-DF2 and ωB97M-V are such single points on r²SCAN+rVV10's structures, and not those methods' own minima or saddles. ωB97M-V was run only where r²SCAN+rVV10 gives the slab a gap of over 1.2 eV in all the states concerned.", "search_for_poses": "Poses of the whole molecule were proposed by the learned potential PET-MAD-S 1.6.0 and another learned potential, from 208 starts and by brief heating. DFT relaxed 7 of the lowest. The bound state is the lowest that stayed whole, of those and of the reactions' own starts, and a lower one may exist.", "search_for_reactions": "The sorts of reaction were chosen by rule, from the molecule's groups and the face's sites. Each was searched with the potential PET-MAD (PET-MAD-S 1.6, learned from r²SCAN without spin), with D3(BJ) added, from many docked starts at a few sites of each kind and from the lowest poses, by climbing from half-made bonds and by driving them. A second search with a learned potential proposed further paths. DFT followed the likeliest paths of the likeliest sorts, going by their tops and by how firmly their products are held. A product is its own path's, and a lower one may lie at another site. A saddle has a negative curvature in DFT, and was followed down on both sides. No barrier was searched for between the gas, the bound state and a path's own start. A lower path, or another reaction altogether, may exist.", "warnings": "The optimiser's points go through the program's interface for dynamics, which can warn of a trajectory's energy whenever the search jumps to an unrelated structure. A real change of electronic state at a given structure shows against its single point, and is then listed as a doubt.", "states": "All of these are r²SCAN+rVV10's, unless a key names another method. An atom's number is its place in the cell, and a bonded neighbour is any atom within about 1.3 times the sum of the covalent radii, which at a saddle can be a mere contact. Energies count from the surface before the step, with any arriving gas far away. An imaginary wavenumber is from DFT's curvature along a direction that the optimiser's model gave, so its size is a lower limit. A slab's gap and edges are those of the whole thin slab at its k-points, surface states and underside included, so they aren't the material's own. Where a molecule has no bound empty level, its LUMO is a state of its box. The dipole is the whole cell's, and is positive where its positive end is on top. Lists of vibrations hold the other atoms still, and so can give a smaller imaginary one. Positions are those of the molecule and the atoms that hold it, with the vacuum along +z."}, "known_errors": ["This method's transition states missed our check against measurements: r²SCAN+rVV10 put 18 of 19, mostly of small molecules on silicon and metals, lower against the gas than experiments do, and was off by 0.38 eV on average (76% of their mean size, or 3.7 decades in a rate at 250 °C), and rev-vdW-DF2 by 0.30 eV (59%). A second check judged r²SCAN+rVV10's mean errors by pass marks that we fixed beforehand. Its measurements are mostly of small molecules, and its desorptions mostly of weakly bound ones, near 200 K. The 55 free-energy barriers to desorption from metals were 22% off, mostly too high, which passes, but is no better than guessing one value for all (rev-vdW-DF2 was 30% off, mostly too low, and misses). Without Au and Ag r²SCAN+rVV10's error is 32%, which would miss. The 31 on bare oxides and graphite were 18% off, which passes (rev-vdW-DF2 was 29% off, and misses). The 20 prefactors of desorption were 1.5 decades off, mostly too high, which only just passes, but is no better than guessing one value for all. The 16 free-energy barriers to a first reaction on metals were 26% off, mostly too low, which misses (rev-vdW-DF2 was 26% off, mostly too low, and misses). The 14 free-energy barriers to a layer's decomposition on metals were 51% off, mostly too high, which misses, and is no better than guessing one value for all (rev-vdW-DF2 was 50% off, and misses). The worst was four times too high, in a perfect layer that left its fragments no free site, and 3 more layers gave no value. The 10 chances that a precursor reacts at a collision were 4.2 decades off, too high in 8, which misses, and is no better than guessing one value for all (rev-vdW-DF2 was 4.0 decades off, too high in 8, and misses). About half of those references are our estimates from the dose that saturates a face, whereas the calculation is for its best site. The 12 chances that H₂ or CH₄ reacts at a collision with a metal were 1.6 decades off, too high in 12, which passes (rev-vdW-DF2 was 1.0 decades off, too high in 10, and passes). The 43 full layers' densities were 27% off, which misses. On metals the outcome was right for 42 of 43 molecules that react on heating, and 18 of 27 that leave whole, which misses. Another 5 of its slowest cases hadn't ended. No rate was checked for a precursor of Mo, Ru or Hf, on a native oxide, or for any precursor on a layer.", "In r²SCAN+rVV10, 39 bound states moved by 0.02 eV on average (1% of the binding), and by 0.2 eV at most. The tops of 34 fastest reactions moved by 0.11 eV (11% of the barrier): four were lower by 0.1 to 0.5 eV, and three were higher, the worst by 0.8 and 1.2 eV. Once a slower reaction's top fell by 0.5 eV, which made it the fastest. Both searches share their potentials and their rules for sites, so they can miss the same path.", "Outside the rates, energies are electronic ones, extrapolated to no smearing, with no zero-point, thermal or entropy terms and no spin–orbit coupling. They hold for this slab and coverage, and the slab's size wasn't varied for this case.", "The face is one ideal slab, without steps, defects or impurities other than any that its description names, and it carries one such molecule in each cell.", "These are calculated steps on ideal slabs, and no forecast of whether or where a film grows, even where the methods agree. A rule that we built on such steps called 22 of 50 published cases of selective deposition rightly (44%), where always saying “no selectivity” gets 25."], "doubts": ["Some of these results are doubtful; see the notes after them."], "binding": {"value": {"quantity": "adsorption energy, which is negative where it binds. With its sign turned it's the barrier to desorption, if none lies in the way of adsorption", "eV": {"r²SCAN+rVV10": -0.33, "HSE06-D3(BJ)": -0.38, "optB88-vdW": -0.36, "rev-vdW-DF2": -0.24, "ωB97M-V": -0.32}, "agreement": "The slab's 5 methods with dispersion agree on the sign, and span 0.14 eV, or 42% of r²SCAN+rVV10's value."}, "relaxed_poses_above_the_lowest_in_r²SCAN+rVV10_eV": "0.00 (it reacted), 1.81 (it reacted), 1.82 (it reacted), 4.56, 4.56, 4.56, 4.56. These are the relaxations' own energies, before any search for a lower magnetic state.", "held_by": "no bond or hydrogen bond, going by distances", "shortest_distances_Å": {"its Ru to the face's O": 3.31}, "states": {"the surface alone": {"bonded_neighbours_Å": {"Si64": "O88 1.61, O68 1.61, O48 1.62, O69 1.62", "O88": "Si64 1.61, Si84 1.62"}, "bader_charges_e": {"Si64": 3.36, "O88": -1.68}, "gap_eV": {"r²SCAN+rVV10": 7.39, "HSE06-D3(BJ)": 8.55}, "band_edges_from_the_vacuum_eV": {"r²SCAN+rVV10": {"highest_filled": -8.14, "lowest_empty": -0.74}, "HSE06-D3(BJ)": {"highest_filled": -8.93, "lowest_empty": -0.38}}, "dipole_e_Å": 0.07}, "the free molecule": {"bonded_neighbours_Å": {"Ru105": "O109 1.68, O106 1.68, O108 1.68, O107 1.68", "O109": "Ru105 1.68"}, "bader_charges_e": {"Ru105": 2.42, "O109": -0.61}, "homo_lumo_gap_eV": {"r²SCAN+rVV10": 3.5, "HSE06-D3(BJ)": 4.49}}, "the bound molecule": {"bonded_neighbours_Å": {"Si64": "O68 1.61, O69 1.61, O48 1.62, O88 1.62", "O88": "Si64 1.62, Si84 1.62", "Ru105": "O108 1.68, O107 1.68, O109 1.68, O106 1.68", "O109": "Ru105 1.68"}, "bader_charges_e": {"Si64": 3.36, "O88": -1.68, "Ru105": 2.42, "O109": -0.62, "sum over the atoms from the gas": -0.03}, "gap_eV": {"r²SCAN+rVV10": 2.47, "HSE06-D3(BJ)": 3.46}, "dipole_e_Å": 0.04}}, "vibrations": {"method": "r²SCAN+rVV10, harmonic, with imaginary wavenumbers written as negative", "moving_atoms": "O4Ru", "zero_point_energy_less_the_reactants_eV": 0.01, "wavenumbers_per_cm": [984, 983, 979, 961, 365, 363, 356, 336, 336, 65, 55, 47, 40, 20, 14]}, "positions_Å": "O48 1.45 7.46 10.33; Si64 2.05 7.64 11.82; O68 3.52 6.97 11.92; O69 2.20 9.20 12.20; Si84 -0.23 5.92 12.81; O88 1.06 6.90 12.85; Ru105 2.58 6.85 15.79; O106 3.19 5.64 14.79; O107 0.94 6.59 16.08; O108 3.40 6.81 17.26; O109 2.81 8.36 15.07"}, "reactions": [{"sort": "addition of the face's Si–H to its oxo ligand", "equation": "Si–H* + RuO₄ → Si–(RuO₄·H)*", "reacting_bonds": {"where_the_path's_search_began": "at a SiH bonded to three O, with that group's own hydrogen", "bonds_to_form": ["H97–O109", "O106–Si73"], "bonds_to_break": ["Si73–H97"]}, "outcome": "One saddle was found on the path.", "values": [{"quantity": "barrier, from the bound molecule to the highest saddle", "eV": {"r²SCAN+rVV10": 0.45, "HSE06-D3(BJ)": 0.42, "optB88-vdW": 0.44, "rev-vdW-DF2": 0.39, "ωB97M-V": 0.56}, "agreement": "The slab's 5 methods with dispersion span 0.17 eV, or 38% of r²SCAN+rVV10's value."}, {"quantity": "energy of the highest saddle, from the reactants apart", "eV": {"r²SCAN+rVV10": 0.12, "HSE06-D3(BJ)": 0.04, "optB88-vdW": 0.07, "rev-vdW-DF2": 0.15, "ωB97M-V": 0.24}, "agreement": "The slab's 5 methods with dispersion agree on the sign, and span 0.20 eV, or 167% of r²SCAN+rVV10's value."}, {"quantity": "reaction energy with all the products on the surface, from the reactants apart", "eV": {"r²SCAN+rVV10": -3.21, "HSE06-D3(BJ)": -4.0, "optB88-vdW": -2.87, "rev-vdW-DF2": -2.73, "ωB97M-V": -4.5}, "agreement": "The slab's 5 methods with dispersion agree on the sign, and span 1.77 eV, or 55% of r²SCAN+rVV10's value."}], "notes": ["In the potential, 1 of the 14 paths that were found reached the product with no saddle."], "states": [{"state": "the path's start", "is": "a minimum", "energy_eV": -0.33, "lengths_Å": {"H97–O109": 2.68, "O106–Si73": 3.71, "Si73–H97": 1.47}, "bonded_neighbours_Å": {"Si73": "H97 1.47, O71 1.62, O49 1.62, O68 1.62", "H97": "Si73 1.47", "O106": "Ru105 1.68", "O109": "Ru105 1.68"}, "bader_charges_e": {"Si73": 3.24, "H97": -0.7, "O106": -0.62, "O109": -0.62, "sum over the atoms from the gas": -0.03}, "gap_eV": {"r²SCAN+rVV10": 2.48, "HSE06-D3(BJ)": 3.47}, "dipole_e_Å": 0.03}, {"state": "the saddle", "is": "a saddle", "energy_eV": 0.12, "lengths_Å": {"H97–O109": 1.52, "O106–Si73": 2.38, "Si73–H97": 1.59}, "angles_deg": {"Si73–H97–O109": 162, "H97–Si73–O106": 59}, "imaginary_wavenumber_per_cm": 409, "bonded_neighbours_Å": {"Si73": "H97 1.59, O71 1.61, O68 1.61, O49 1.63", "H97": "Si73 1.59", "O106": "Ru105 1.72", "O109": "Ru105 1.72"}, "bader_charges_e": {"Si73": 3.18, "H97": -0.4, "O106": -0.7, "O109": -0.64, "sum over the atoms from the gas": -0.31}, "gap_eV": {"r²SCAN+rVV10": 2.32, "HSE06-D3(BJ)": 3.23}, "dipole_e_Å": -0.05}, {"state": "the path's end", "is": "a minimum", "energy_eV": -3.21, "lengths_Å": {"H97–O109": 0.97, "O106–Si73": 1.64, "Si73–H97": 3.7}, "bonded_neighbours_Å": {"Si73": "O49 1.61, O71 1.61, O68 1.61, O106 1.64", "H97": "O109 0.97", "O106": "Si73 1.64, Ru105 1.90", "O109": "H97 0.97, Ru105 1.86"}, "bader_charges_e": {"Si73": 3.35, "H97": 0.58, "O106": -1.3, "O109": -0.92, "sum over the atoms from the gas": -1.43}, "gap_eV": {"r²SCAN+rVV10": 1.65, "HSE06-D3(BJ)": 3.15}, "dipole_e_Å": -0.14}], "vibrations_at_its_top": {"method": "r²SCAN+rVV10, harmonic, with imaginary wavenumbers written as negative", "moving_atoms": "HO5RuSi", "zero_point_energy_less_the_reactants_eV": -0.05, "wavenumbers_per_cm": [1380, 1120, 1037, 983, 974, 901, 882, 779, 658, 600, 512, 370, 343, 324, 320, 303, 292, 166, 126, 91, 46, 24, 15, -413]}, "positions_Å": {"the saddle": "O49 5.71 8.39 11.29; O68 3.56 6.97 11.74; O71 5.95 5.98 12.27; Si73 5.03 7.31 12.30; H97 5.10 8.18 13.62; Ru105 3.84 7.60 15.66; O106 4.11 6.52 14.35; O107 2.21 7.96 15.81; O108 4.62 7.07 17.05; O109 4.70 8.89 14.90", "the path's end": "O49 5.62 8.46 11.28; O68 3.51 6.96 11.92; O71 5.93 6.01 12.22; Si73 5.03 7.35 12.30; H97 5.97 8.67 15.62; Ru105 3.99 7.53 15.23; O106 5.16 7.99 13.80; O107 2.61 8.47 15.19; O108 4.04 5.88 15.52; O109 5.28 8.38 16.25"}}], "other_sorts_that_were_searched": [{"sort": "a reaction in which the face's Si–H bond parts", "equation": "RuO₄ → RuO₃(H)* + O(H)*, with what it took from the face in brackets", "outcome": "DFT followed it, but its top, its product or its rate was unsound, so its values are left out. As calculated it wasn't clearly faster than those that are given, though it might be."}, {"sort": "addition of its Ru=O across a bond of the face's Si", "equation": "RuO₄ → RuO₄*, with its Ru=O added across a bond of the face's Si, which opens", "outcome": "The potential ranked it behind those above, so DFT didn't follow it."}, {"sort": "scission of its Ru–O bond", "equation": "RuO₄ → RuO₃* + O*", "outcome": "The potential ranked it behind those above, so DFT didn't follow it."}], "rates": {"about": "Rates are by transition-state theory, from each named method's energies on r²SCAN+rVV10's structures, with a value for each temperature. The spread is the range of the methods' logarithms. rev-vdW-DF2 and optB88-vdW are close kin, so their agreement shows little. Gases are ideal, with their translation, rigid rotation, symmetry number and spin. Calculated vibrations are r²SCAN+rVV10's harmonic ones, of the whole molecule and of the surface's light atoms that it engages. A small imaginary one counts as real, and any under 50 cm⁻¹ is raised to that. Every site is taken to cover 0.2 nm², to match the calculated one, to ignore its neighbours and to trap each molecule that strikes it while it's empty. Desorption follows from that by detailed balance. “At once” marks a constant over kT/h, about 10¹³ s⁻¹, where this theory fails and no spread is given. A reaction's rate is how fast an unreacted site is converted for good, if that were its only reaction. A product can fall back until its by-product leaves, or until a further step uses it up, which is assumed to take a second. Only the time that a site spends unreacted is counted, so a rate can exceed that step's. The rate includes the wait for a molecule, so it can't exceed the collisions, and methods that all reach that limit may still differ on the barrier. Tunnelling, other conformers and a weakly bound molecule's free gliding are left out, so the spread isn't the whole error. These are single steps on an ideal face, and not rates of growth.", "celsius": [150, 250, 350, 450], "gas_pressure_Pa": 10, "log10_collisions_with_a_site_per_second": [4.3, 4.3, 4.2, 4.2], "the_whole_molecule": {"vibrations": "calculated", "entropy_of_adsorption_J_per_mol_K_at_250_C_and_1_bar": -133, "desorption": {"log10_prefactor_per_second_at_250_C": 15.0, "arrhenius_activation_energy_eV_at_250_C": {"r²SCAN+rVV10": 0.22, "optB88-vdW": 0.25, "HSE06-D3(BJ)": 0.27, "ωB97M-V": 0.21}, "log10_rate_constant_per_second": {"r²SCAN+rVV10": [12.3, 12.8, "at once", "at once"], "rev-vdW-DF2": ["at once", "at once", "at once", "at once"], "optB88-vdW": [11.9, 12.5, 12.9, 13.2], "HSE06-D3(BJ)": [11.7, 12.4, 12.8, 13.1], "ωB97M-V": [12.4, 12.9, "at once", "at once"]}}, "log10_share_of_sites_taken_if_it_did_not_react": {"r²SCAN+rVV10": [-8.0, -8.6, -8.9, -9.2], "rev-vdW-DF2": [-9.1, -9.5, -9.7, -9.8], "optB88-vdW": [-7.6, -8.3, -8.7, -9.0], "HSE06-D3(BJ)": [-7.4, -8.1, -8.6, -8.9], "ωB97M-V": [-8.1, -8.7, -9.0, -9.3], "spread": [1.7, 1.4, 1.1, 0.9]}}, "reactions": [{"equation": "Si–H* + RuO₄ → Si–(RuO₄·H)*", "vibrations": "calculated", "over_its_transition_state_from_the_bound_molecule": {"log10_prefactor_per_second_at_250_C": 11.9, "arrhenius_activation_energy_eV_at_250_C": {"r²SCAN+rVV10": 0.4, "rev-vdW-DF2": 0.34, "optB88-vdW": 0.38, "HSE06-D3(BJ)": 0.37, "ωB97M-V": 0.51}, "log10_rate_constant_per_second": {"r²SCAN+rVV10": [7.2, 8.1, 8.7, 9.2], "rev-vdW-DF2": [7.9, 8.7, 9.2, 9.6], "optB88-vdW": [7.4, 8.2, 8.8, 9.3], "HSE06-D3(BJ)": [7.6, 8.4, 9.0, 9.4], "ωB97M-V": [5.9, 7.0, 7.8, 8.4], "spread": [2.0, 1.7, 1.4, 1.2]}}, "log10_reverse_rate_constant_per_second": {"r²SCAN+rVV10": [-25.4, -18.1, -13.1, -9.5], "rev-vdW-DF2": [-20.0, -13.7, -9.5, -6.4], "optB88-vdW": [-20.7, -14.3, -9.9, -6.8], "HSE06-D3(BJ)": [-33.8, -24.9, -18.9, -14.5], "ωB97M-V": [-42.2, -31.7, -24.5, -19.4], "spread": [22.2, 18.0, 15.0, 13.0]}, "log10_chance_that_a_colliding_molecule_reacts_before_it_leaves": {"r²SCAN+rVV10": [-5.1, -4.8, -4.5, -4.2], "rev-vdW-DF2": [-5.5, -5.1, -4.7, -4.4], "optB88-vdW": [-4.6, -4.3, -4.1, -3.9], "HSE06-D3(BJ)": [-4.2, -4.0, -3.8, -3.7], "ωB97M-V": [-6.6, -5.9, -5.4, -5.1], "spread": [2.4, 1.9, 1.6, 1.4]}, "log10_rate_per_site_per_second": {"r²SCAN+rVV10": [-0.8, -0.5, -0.2, 0.0], "rev-vdW-DF2": [-1.2, -0.8, -0.5, -0.3], "optB88-vdW": [-0.3, -0.1, 0.1, 0.3], "HSE06-D3(BJ)": [0.1, 0.3, 0.4, 0.5], "ωB97M-V": [-2.3, -1.7, -1.2, -0.9], "spread": [2.4, 2.0, 1.6, 1.4]}}]}, "notes_on_the_results": {"doubts": ["The search for poses also met a reacted state (RuO₄ → RuO₄(H₂)*, with what it took from the face in brackets) at about -4.9 eV in r²SCAN+rVV10, below the bound molecule and every product on the surface that is given. No path to it is given, so the molecule may be held more firmly than these values and rates suggest."]}, "run_times": ["placing of the adsorbate's starts, by geometry alone: 3 s on 4 vCPUs (AMD EPYC).", "relaxations with a learned potential, and not DFT, 2 runs (109 atoms): 2 to 36 s each on one shared H100.", "anneals by molecular dynamics, and relaxations with a learned potential, and not DFT, 3 runs (109 atoms): 45 to 63 s each on one shared H100.", "search for poses with the learned potential PET-MAD-S 1.6.0 and D3 (109 atoms): 1,098 s on 16 vCPUs (Intel Xeon).", "r²SCAN+rVV10 relaxation, with the learned potential PET-MAD choosing the steps, 13 runs (104 to 109 atoms): 44 to 742 s each on 16 vCPUs (AMD EPYC, Intel Xeon).", "r²SCAN+rVV10 single point, with a search for lower electronic states, 24 runs (104 to 109 atoms): 58 to 510 s each on 16 vCPUs (AMD EPYC, Intel Xeon).", "r²SCAN+rVV10 relaxation of a molecule in the DFT code, with the learned potential PET-MAD choosing the steps (5 atoms): 27 s on 8 vCPUs (AMD EPYC).", "r²SCAN+rVV10 single point of a molecule in the DFT code, with a search for lower electronic states (5 atoms): 35 s on 8 vCPUs (AMD EPYC).", "search for the step's paths with the learned potential PET-MAD and D3(BJ), 3 runs (109 atoms): 2,518 to 4,817 s each on 16 vCPUs (AMD EPYC, Intel Xeon).", "first guesses at the step's saddles with the learned potential PET-MAD and D3(BJ), 3 runs (109 atoms): 400 to 453 s each on 16 vCPUs (AMD EPYC).", "searches for saddles and their ends with a learned potential, and not DFT, 9 runs (109 atoms): 11 to 185 s each on one shared H100.", "turning groups about their bonds, with no energies, 3 runs: 2 to 3 s each on 4 vCPUs (Intel Xeon).", "checks of the proposed structures with the learned potential PET-MAD and D3(BJ), 3 runs (109 atoms): 144 to 173 s each on 8 vCPUs (Intel Xeon).", "r²SCAN+rVV10 search for saddles and their ends in the DFT code, with the learned potential PET-MAD choosing the steps, 3 runs (109 atoms): 1,485 to 3,015 s each on 32 vCPUs (AMD EPYC, Intel Xeon).", "rev-vdW-DF2 single point of a molecule in the DFT code, with a search for lower electronic states (5 atoms): 14 s on 8 vCPUs (AMD EPYC).", "optB88-vdW single point of a molecule in the DFT code, with a search for lower electronic states (5 atoms): 13 s on 8 vCPUs (AMD EPYC).", "HSE06-D3(BJ) single point of a molecule in the DFT code, with a search for lower electronic states (5 atoms): 16 s on 8 vCPUs (AMD EPYC).", "ωB97M-V single point of a molecule in the DFT code, with a search for lower electronic states (5 atoms): 36 s on 8 vCPUs (AMD EPYC).", "rev-vdW-DF2 single point, with a search for lower electronic states, 2 runs (104 to 109 atoms): 91 to 114 s each on 16 vCPUs (Intel Xeon).", "optB88-vdW single point, with a search for lower electronic states, 2 runs (104 to 109 atoms): 82 to 111 s each on 16 vCPUs (Intel Xeon).", "HSE06-D3(BJ) single point, with a search for lower electronic states, 2 runs (104 to 109 atoms): 185 to 187 s each on 16 vCPUs (AMD EPYC).", "ωB97M-V single point, with a search for lower electronic states, 2 runs (104 to 109 atoms): 381 to 570 s each on 16 vCPUs (AMD EPYC).", "rev-vdW-DF2 single points on 3 structures in the DFT code, with a search for lower electronic states (109 atoms): 558 s on 16 vCPUs (Intel Xeon).", "optB88-vdW single points on 3 structures in the DFT code, with a search for lower electronic states (109 atoms): 550 s on 16 vCPUs (Intel Xeon).", "HSE06-D3(BJ) single points on 3 structures in the DFT code, with a search for lower electronic states (109 atoms): 661 s on 16 vCPUs (AMD EPYC).", "ωB97M-V single points on 3 structures in the DFT code, with a search for lower electronic states (109 atoms): 3,288 s on 16 vCPUs (Intel Xeon).", "rev-vdW-DF2 single points on 7 structures in the DFT code, with a search for lower electronic states (109 atoms): 2,401 s on 16 vCPUs (Intel Xeon).", "optB88-vdW single points on 7 structures in the DFT code, with a search for lower electronic states (109 atoms): 1,825 s on 16 vCPUs (Intel Xeon).", "HSE06-D3(BJ) single points on 7 structures in the DFT code, with a search for lower electronic states (109 atoms): 6,389 s on 16 vCPUs (Intel Xeon).", "r²SCAN+rVV10 force constants by finite differences in the DFT code, 7 runs (104 to 109 atoms): 133 to 985 s each on 16 vCPUs (AMD EPYC, Intel Xeon).", "r²SCAN+rVV10 force constants by finite differences in the DFT code (5 atoms): 96 s on 8 vCPUs (AMD EPYC)."]}